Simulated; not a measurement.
{"step": "CH3CH* + O* → CH3C* + OH*", "face": "Ru(10-15)", "about": "Part of a network of reactions for the thermal atomic layer deposition of Ru on itself. The slab was cut from the crystal at rev-vdW-DF2's lattice (a = 2.711, c = 4.276 Å), and is 7.2 Å thick, with its lowest 50% of atoms held. It has narrow (0001) terraces, between steps of both close-packed sorts. In rev-vdW-DF2's tests of this slab with Cl, CO and an adatom, a finer k-mesh than the energies' moved an energy of adsorption by up to 0.01 eV (0.6%), a wider cell (where the site was the same) by 0.01 eV (0.6%), and more held layers by 0.13 eV (7.0%), where the percentages are of those energies' mean size.", "method": "Plane-wave PAW DFT in our DFT code. rev-vdW-DF2 made the structures and vibrations, from starts that learned potentials proposed, and r²SCAN+rVV10, optB88-vdW and RPBE are single points on those structures. optB88-vdW is close kin to rev-vdW-DF2, so their agreement shows little, and RPBE has no dispersion, so it binds large fragments too weakly. A star marks what is adsorbed. Each fragment is alone in its cell on a clean face, where a film that grows is crowded and rough. Energies are electronic, with no zero-point energy unless they say so. The slab is Ru80, with its lowest 40 atoms held, in a cell of 1.35 nm² by 25 Å, with a dipole correction. Its k-mesh is 2×2 shifted for structures and 3×3 for energies, which are extrapolated from a Gaussian smearing of 0.2 eV. Each energy had a search for lower electronic states. rev-vdW-DF2's also tested for a magnet, and the other methods have spin only where it found one. Wavenumbers are with the slab held still, so by the reduced mass the stretch of a bond to one of its atoms is too low, by up to about half where that atom is much the lighter. Reactants and products are each at their lowest found, and apart, from runs that aren't among those timed here. Atoms count as bonded within 1.22 times the sum of their covalent radii plus 0.1 Å, and hollows of different stacking aren't told apart.", "search": "The learned potential PET-MAD began 18 scans and 40 guesses with the bonds half made, and refined the lowest, which it also tried at 24 other places. Another learned potential climbed from 32 copies of the lowest tops. DFT tried 4 of the lowest paths, and a lower one may exist. Moves between sites and conformers are taken to be faster than the step. One calculator jumped between all these structures, which is the likely cause of any warning on its trajectory's energy.", "known_errors": ["Against 15 barriers of small molecules on Ru, Rh, Ir and NiAl, derived from measurements (three are those of functionals that match molecular beams, one of them RPBE), the mean absolute error was 0.41 eV (46% of the mean size) in rev-vdW-DF2, 0.50 (55%) in r²SCAN+rVV10, 0.35 (39%) in optB88-vdW and 0.16 (18%) in RPBE. On average rev-vdW-DF2 put the 7 from the gas 0.56 eV (77%) too low, the 5 splittings on the surface 0.29 eV (31%) too low and the 3 recombinations 0.28 eV (22%) too high. In rev-vdW-DF2, 29 differences between them of over 0.2 eV (0.87 on average) were 58% off, and 86% had the right sign. So rev-vdW-DF2 missed our pass mark (0.2 eV and 25%, with differences under 50% off and 85% right in sign). RPBE met it. Trends between faces are barely tested. No measured case had a halogen, a precursor or a large ligand, or was on Mo or a silicide.", "A random 162 steps were searched again on PET-MAD alone, about three times as hard and from another seed. In rev-vdW-DF2 its top was over 0.1 eV lower (about 14% of a typical barrier) in 24, and that much higher in 11. Only 10 of the lower ones were converged saddles that lead to the products, and those were at most 0.5 eV lower.", "As a test of the program alone, VASP made r²SCAN+rVV10 single points on the same structures for 1099 steps of smaller fragments without spin. Its barriers differed from our DFT code's by a mean 0.004 eV (0.6% of their mean size), and by at most 0.03."], "outcome": "The top is a saddle that was converged on DFT's forces, with a negative curvature along its mode. DFT relaxations from its two sides gave the structures before and after it. Those could stop at 0.05 eV/Å, so either may be a shelf and no true minimum.", "top_above_the_reactants_eV": {"rev-vdW-DF2": 1.45, "r²SCAN+rVV10": 1.49, "optB88-vdW": 1.53, "RPBE": 1.64, "range": "0.19 eV, 12% of their mean size (0.08 eV without RPBE)"}, "reaction_energy_eV": {"rev-vdW-DF2": -0.18, "r²SCAN+rVV10": -0.23, "optB88-vdW": -0.07, "RPBE": 0.02, "range": "0.25 eV, 200% of their mean size (0.16 eV without RPBE)", "signs": "too near zero to tell"}, "rates": {"about": "By transition-state theory, at kT/h over the highest in free energy of the top and the two sides, with no tunnelling, diffusion or count of equivalent paths. Where two fragments meet, a constant is per site, and is to be multiplied by both coverages. The adsorbate's atoms vibrate harmonically on a rigid slab, with imaginary modes and those under 50 cm⁻¹ raised to that, which understates the entropy of what is loosely bound.", "°C": [200, 300, 400], "forward": {"rev-vdW-DF2_zero_point_change_to_the_top_eV": -0.15, "rev-vdW-DF2_prefactor_over_the_top_at_300_°C_per_s": "5.2e+12", "log10_rate_constant_per_s": {"rev-vdW-DF2": [-1.2, 1.3, 3.0], "r²SCAN+rVV10": [-1.6, 0.9, 2.7], "optB88-vdW": [-2.0, 0.6, 2.4], "RPBE": [-3.2, -0.4, 1.6], "range": [2.0, 1.7, 1.4], "range_without_RPBE": [0.8, 0.7, 0.6]}}, "backward": {"rev-vdW-DF2_zero_point_change_to_the_top_eV": -0.13, "rev-vdW-DF2_prefactor_over_the_top_at_300_°C_per_s": "3.2e+12", "log10_rate_constant_per_s": {"rev-vdW-DF2": [-3.5, -0.7, 1.3], "r²SCAN+rVV10": [-4.4, -1.4, 0.7], "optB88-vdW": [-3.1, -0.4, 1.5], "RPBE": [-3.3, -0.5, 1.4], "range": [1.3, 1.0, 0.8], "range_without_RPBE": [1.3, 1.0, 0.8]}}}, "in_rev-vdW-DF2": {"apart": {"CH3CH*": "C to 2 Ru", "O*": "O to 2 Ru", "CH3C*": "C to 4 Ru", "OH*": "O to 2 Ru"}, "along_the_path": {"before": {"eV_against_the_top_on_the_structures_mesh": -0.78, "parting_C1–H2_Å": 1.11, "forming_H2–O7_Å": 2.32, "bonded": "C to 2 Ru; O to 3 Ru"}, "top": {"eV_against_the_top_on_the_structures_mesh": 0.0, "parting_C1–H2_Å": 1.48, "forming_H2–O7_Å": 1.18, "bonded": "C to 2 Ru; O to 3 Ru"}, "after": {"eV_against_the_top_on_the_structures_mesh": -0.51, "parting_C1–H2_Å": 3.46, "forming_H2–O7_Å": 0.98, "bonded": "C to 3 Ru; O to 3 Ru"}}, "at_the_top": {"bonds_to_the_slab_Å": {"C1–Ru(s)": [1.99, 1.99], "O7–Ru(s)": [2.02, 2.1, 2.1]}, "own_bonds_Å": {"C1–C3": 1.49, "C3–H4": 1.1, "C3–H5": 1.1, "C3–H6": 1.1, "H2–O7": 1.18}, "bader_charge_e": -0.99, "bader_charges_e": {"C1": -0.56, "H2": 0.44, "C3": 0.02, "H4": 0.03, "H5": 0.03, "H6": 0.03, "O7": -0.98}, "work_function_eV": {"clean": 4.87, "with_it": 4.63}, "d_band_centre_of_the_bonded_atoms_when_clean_eV": -1.45, "largest_move_of_a_slab_atom_Å": 0.14, "wavenumbers_cm-1": "1206i 81 101 124 314 324 347 381 433 567 724 906 954 1100 1168 1325 1399 1404 2908 2967 2974", "structure_Å": "C1 0.00 0.00 1.34; H2 -1.34 -0.15 0.74; C3 -0.04 -0.01 2.83; H4 0.97 0.12 3.24; H5 -0.66 0.82 3.22; H6 -0.45 -0.95 3.22; O7 -2.29 -0.25 0.04; Ru(s) 0.35 1.36 -0.07; Ru(s) 0.64 -1.25 -0.07; Ru(s) -1.97 1.20 -1.45; Ru(s) -1.67 -1.59 -1.45; Ru(s) -4.17 -0.45 -0.67"}}, "run_times": ["a search for a fragment's poses with the learned potential PET-MAD (86 atoms): 342 s on 16 vCPUs (Intel Xeon).", "a search for a step's saddles with the learned potential PET-MAD (87 atoms): 1,213 s on 16 vCPUs (Intel Xeon).", "rev-vdW-DF2 search for a saddle and its ends in our DFT code, with the learned potential PET-MAD choosing the steps, 2 runs (87 atoms): 995 to 1,386 s each on 16 vCPUs (AMD EPYC, Intel Xeon).", "rev-vdW-DF2 relaxation of a slab in our DFT code (80 atoms): 45 s on 16 vCPUs (AMD EPYC).", "rev-vdW-DF2 single point on a slab in our DFT code, with a search for lower electronic states, 3 runs (80 to 87 atoms): 31 to 875 s each on 16 vCPUs (AMD EPYC, Intel Xeon).", "r²SCAN+rVV10 single point on a slab in our DFT code, with a search for lower electronic states, 2 runs (80 to 87 atoms): 170 to 414 s each on 16 vCPUs (AMD EPYC, Intel Xeon).", "optB88-vdW single point on a slab in our DFT code, with a search for lower electronic states, 2 runs (80 to 87 atoms): 45 to 124 s each on 16 vCPUs (AMD EPYC, Intel Xeon).", "RPBE single point on a slab in our DFT code, with a search for lower electronic states, 2 runs (80 to 87 atoms): 39 to 74 s each on 16 vCPUs (AMD EPYC, Intel Xeon).", "searches for saddles and their ends with a learned potential, and not DFT (87 atoms): 21 s on one shared H100.", "rev-vdW-DF2 force constants of an adsorbate by finite differences in our DFT code, 2 runs (87 atoms): 697 to 1,081 s each on 16 vCPUs (AMD EPYC, Intel Xeon)."]}